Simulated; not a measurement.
{"formula": "MoPt6Ag", "space_group": "P4/mmm", "property": "Bader charges", "method": {"name": "r²SCAN, with Bader's analysis of the density", "program": "our DFT code", "known_error": "In our tests on over 100 crystals, our DFT code's and VASP's mean charges of an element differed by 0.01 e in the median, and by about 0.3 e at most, in perchlorates, where our DFT code's match a calculation with all the electrons."}, "notes": ["Sites are numbered by element in the order of the structure's list, and are given only where an element's atoms differ by 0.05 e or more.", "A Bader charge is not an oxidation state: in a salt it's usually smaller, and in an alloy it also counts how the atoms share the space.", "Our own script averages the atoms' charges, and gives any maximum of the density on a bond between two like atoms of a non-metal or metalloid to those atoms.", "Electrons between the atoms, as in an electride, count as an atom's unless the density has a maximum there.", "The values leave out spin–orbit coupling."], "caution": "The crystal's structure or ground state is in some doubt; see the notes after the results.", "structure": {"cell": {"a": 3.967, "c": 7.83}, "sites": [["Mo", "1a", 0, 0, 0], ["Pt", "1c", 0.5, 0.5, 0], ["Pt", "1d", 0.5, 0.5, 0.5], ["Pt", "4i", 0, 0.5, 0.2403], ["Ag", "1b", 0, 0, 0.5]], "relaxed_in": "r²SCAN", "starting_structure": "a calculated one from the Alexandria database"}, "values": {"mean_charges_e": {"Mo": 1.33, "Pt": -0.27, "Ag": 0.28}, "charges_of_unlike_sites_e": {"Pt1": -0.33, "Pt2": -0.17, "Pt3": -0.28}, "mean_basin_volumes_Å3": {"Mo": 12.0, "Pt": 16.3, "Ag": 13.7}}, "ground_state": {"method": "r²SCAN", "program": "our DFT code", "energy_above_hull_meV_per_atom": 17, "magnetic_order": "antiferromagnetic", "kind_of_order_is_decided_in_this_method": false}, "notes_on_the_results": {"notes": ["The remaining notes are on the crystal's structure and ground state.", "The magnetic order is undecided, since the lowest states are too close to rank with confidence. DFT often gives a metal weak moments that the real one lacks, so this one's may not be real.", "Spin–orbit coupling takes the ground state's largest spin moment from 0.28 to 0.19 μB."]}, "run_times": {"this_property": ["Our DFT code, r²SCAN single point with Bader charges (16 atoms, 392 k-points, spin-polarised): 47 s on 16 vCPUs (AMD EPYC)."]}}